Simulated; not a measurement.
{"step": "CHNC* → CH* + CN*", "face": "CoSi₂(110)", "about": "Part of a network of reactions for the thermal atomic layer deposition of CoSi2 on itself. The slab was cut from the crystal at rev-vdW-DF2's lattice (a = 5.349 Å), and is 7.6 Å thick, with its lowest 60% of atoms held and Co and Si outermost. In rev-vdW-DF2 its surface energy is 16% above that of the lowest face that was tried, (111), at chemical potentials midway between those of the film's equilibria with its two neighbouring solids. In rev-vdW-DF2's tests of this slab with Cl, CO and an adatom, a finer k-mesh than the energies' moved an energy of adsorption by up to 0.03 eV (1.8%), a wider cell (where the site was the same) by 0.02 eV (1.3%), and more held layers by 0.03 eV (1.8%), where the percentages are of those energies' mean size.", "method": "Plane-wave PAW DFT in our DFT code. rev-vdW-DF2 made the structures and vibrations, from starts that learned potentials proposed, and r²SCAN+rVV10, optB88-vdW and RPBE are single points on those structures. optB88-vdW is close kin to rev-vdW-DF2, so their agreement shows little, and RPBE has no dispersion, so it binds large fragments too weakly. A star marks what is adsorbed. Each fragment is alone in its cell on a clean face, where a film that grows is crowded and rough. Energies are electronic, with no zero-point energy unless they say so. The slab is Co30Si60, with its lowest 54 atoms held, in a cell of 1.21 nm² by 22.5 Å, with a dipole correction. Its k-mesh is 2×2 shifted for structures and 3×3 shifted for energies, which are extrapolated from a Gaussian smearing of 0.2 eV. Each energy had a search for lower electronic states. rev-vdW-DF2's also tested for a magnet, and the other methods have spin only where it found one. Wavenumbers are with the slab held still, so by the reduced mass the stretch of a bond to one of its atoms is too low, by up to about half where that atom is much the lighter. Reactants and products are each at their lowest found, and apart, from runs that aren't among those timed here. Atoms count as bonded within 1.22 times the sum of their covalent radii plus 0.1 Å, and hollows of different stacking aren't told apart.", "search": "The learned potential PET-MAD began 18 scans and 40 guesses with the bonds half made, and refined the lowest, which it also tried at 24 other places. Another learned potential climbed from 32 copies of the lowest tops. DFT tried 3 of the lowest paths, and a lower one may exist. Moves between sites and conformers are taken to be faster than the step. One calculator jumped between all these structures, which is the likely cause of any warning on its trajectory's energy.", "known_errors": ["Against 15 barriers of small molecules on Ru, Rh, Ir and NiAl, derived from measurements (three are those of functionals that match molecular beams, one of them RPBE), the mean absolute error was 0.41 eV (46% of the mean size) in rev-vdW-DF2, 0.50 (55%) in r²SCAN+rVV10, 0.35 (39%) in optB88-vdW and 0.16 (18%) in RPBE. On average rev-vdW-DF2 put the 7 from the gas 0.56 eV (77%) too low, the 5 splittings on the surface 0.29 eV (31%) too low and the 3 recombinations 0.28 eV (22%) too high. In rev-vdW-DF2, 29 differences between them of over 0.2 eV (0.87 on average) were 58% off, and 86% had the right sign. So rev-vdW-DF2 missed our pass mark (0.2 eV and 25%, with differences under 50% off and 85% right in sign). RPBE met it. Trends between faces are barely tested. No measured case had a halogen, a precursor or a large ligand, or was on Mo or a silicide.", "A random 162 steps were searched again on PET-MAD alone, about three times as hard and from another seed. In rev-vdW-DF2 its top was over 0.1 eV lower (about 14% of a typical barrier) in 24, and that much higher in 11. Only 10 of the lower ones were converged saddles that lead to the products, and those were at most 0.5 eV lower.", "As a test of the program alone, VASP made r²SCAN+rVV10 single points on the same structures for 1099 steps of smaller fragments without spin. Its barriers differed from our DFT code's by a mean 0.004 eV (0.6% of their mean size), and by at most 0.03."], "outcome": "The top is a saddle that was converged on DFT's forces, with a negative curvature along its mode. DFT relaxations from its two sides gave the structures before and after it. Those could stop at 0.05 eV/Å, so either may be a shelf and no true minimum.", "top_above_the_reactants_eV": {"rev-vdW-DF2": 1.19, "r²SCAN+rVV10": 1.26, "optB88-vdW": 1.08, "RPBE": 1.08, "range": "0.18 eV, 16% of their mean size (0.18 eV without RPBE)"}, "reaction_energy_eV": {"rev-vdW-DF2": -0.11, "r²SCAN+rVV10": -0.35, "optB88-vdW": -0.17, "RPBE": -0.18, "range": "0.24 eV, 119% of their mean size (0.24 eV without RPBE)", "signs": "agree"}, "rates": {"about": "By transition-state theory, at kT/h over the highest in free energy of the top and the two sides, with no tunnelling, diffusion or count of equivalent paths. Where two fragments meet, a constant is per site, and is to be multiplied by both coverages. The adsorbate's atoms vibrate harmonically on a rigid slab, with imaginary modes and those under 50 cm⁻¹ raised to that, which understates the entropy of what is loosely bound.", "°C": [200, 300, 400], "forward": {"rev-vdW-DF2_zero_point_change_to_the_top_eV": -0.08, "rev-vdW-DF2_prefactor_over_the_top_at_300_°C_per_s": "2.6e+13", "log10_rate_constant_per_s": {"rev-vdW-DF2": [1.5, 3.6, 5.1], "r²SCAN+rVV10": [0.7, 3.0, 4.6], "optB88-vdW": [2.6, 4.6, 5.9], "RPBE": [2.6, 4.6, 5.9], "range": [1.9, 1.6, 1.3], "range_without_RPBE": [1.9, 1.6, 1.3]}}, "backward": {"rev-vdW-DF2_zero_point_change_to_the_top_eV": -0.04, "rev-vdW-DF2_prefactor_over_the_top_at_300_°C_per_s": "3.3e+13", "log10_rate_constant_per_s": {"rev-vdW-DF2": [0.0, 2.4, 4.1], "r²SCAN+rVV10": [-3.2, -0.3, 1.8], "optB88-vdW": [0.5, 2.8, 4.5], "RPBE": [0.4, 2.8, 4.4], "range": [3.7, 3.1, 2.7], "range_without_RPBE": [3.7, 3.1, 2.7]}}}, "in_rev-vdW-DF2": {"apart": {"CHNC*": "C to 1 Co and 1 Si (×2)", "CH*": "C to 2 Co and 2 Si", "CN*": "C to 1 Co and 1 Si; N to 1 Co and 1 Si"}, "along_the_path": {"before": {"eV_against_the_top_on_the_structures_mesh": -1.17, "parting_N2–C3_Å": 1.38, "bonded": "C to 1 Co and 1 Si (×2)"}, "top": {"eV_against_the_top_on_the_structures_mesh": 0.0, "parting_N2–C3_Å": 2.27, "bonded": "C to 1 Co and 1 Si (×2)"}, "after": {"eV_against_the_top_on_the_structures_mesh": -0.19, "parting_N2–C3_Å": 3.2, "bonded": "C to 1 Co and 1 Si (×2); N to 1 Si"}}, "at_the_top": {"bonds_to_the_slab_Å": {"C1–Co(s)": [1.85], "C1–Si(s)": [2.43], "C3–Co(s)": [1.81], "C3–Si(s)": [1.84]}, "own_bonds_Å": {"C1–N2": 1.19, "C3–H4": 1.09}, "bader_charge_e": -1.45, "bader_charges_e": {"C1": 0.48, "N2": -1.16, "C3": -0.9, "H4": 0.12}, "work_function_eV": {"clean": 5.09, "with_it": 5.22}, "d_band_centre_of_the_bonded_atoms_when_clean_eV": -1.17, "largest_move_of_a_slab_atom_Å": 0.2, "wavenumbers_cm-1": "178i 63 198 294 371 390 503 604 733 768 1914 3093", "structure_Å": "C1 0.00 0.00 1.32; N2 0.91 0.36 1.99; C3 3.08 0.23 1.35; H4 3.24 0.19 2.43; Co(s) -1.28 -0.46 0.06; Si(s) -0.83 1.78 -0.11; Co(s) 3.68 1.39 0.10; Si(s) 3.11 -1.10 0.08"}}, "run_times": ["a search for a fragment's poses with the learned potential PET-MAD (94 atoms): 755 s on 16 vCPUs (Intel Xeon).", "a search for a step's saddles with the learned potential PET-MAD (94 atoms): 983 s on 16 vCPUs (Intel Xeon).", "rev-vdW-DF2 search for a saddle and its ends in our DFT code, with the learned potential PET-MAD choosing the steps (94 atoms): 1,596 s on 16 vCPUs (Intel Xeon).", "rev-vdW-DF2 relaxation of a slab in our DFT code (90 atoms): 25 s on 16 vCPUs (AMD EPYC).", "rev-vdW-DF2 single point on a slab in our DFT code, with a search for lower electronic states, 3 runs (90 to 94 atoms): 28 to 248 s each on 16 vCPUs (AMD EPYC).", "r²SCAN+rVV10 single point on a slab in our DFT code, with a search for lower electronic states, 2 runs (90 to 94 atoms): 137 to 234 s each on 16 vCPUs (AMD EPYC, Intel Xeon).", "optB88-vdW single point on a slab in our DFT code, with a search for lower electronic states, 2 runs (90 to 94 atoms): 46 to 51 s each on 16 vCPUs (AMD EPYC, Intel Xeon).", "RPBE single point on a slab in our DFT code, with a search for lower electronic states, 2 runs (90 to 94 atoms): 36 to 50 s each on 16 vCPUs (AMD EPYC, Intel Xeon).", "searches for saddles and their ends with a learned potential, and not DFT (94 atoms): 22 s on one shared H100.", "rev-vdW-DF2 force constants of an adsorbate by finite differences in our DFT code (94 atoms): 366 s on 16 vCPUs (AMD EPYC)."]}